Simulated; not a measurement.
{"formula": "HgCdTe2", "space_group": "R3m", "property": "effective masses", "method": {"name": "r²SCAN+rVV10 without spin–orbit coupling or phonons, as the bare bands' conductivity masses, averaged over each edge's carriers at 300 K", "program": "The DFT code and BoltzTraP2 26.3.1"}, "notes": ["A carrier's mass is the harmonic mean over directions.", "The distance to the next band is the least at one k-point, among the states within 0.1 eV of the edge.", "A density-of-states mass gives the effective density of states at 300 K, and can lie under the conductivity mass where a band isn't parabolic.", "Spin–orbit coupling on its heavy atoms can change the masses markedly.", "Spin–orbit coupling splits a degenerate valence top, and can make the holes' density-of-states mass lighter.", "The remaining notes are on the crystal's structure and ground state.", "With spin–orbit coupling a gap in r²SCAN+rVV10 is usually too narrow, so it needn't be nearer the real one than the gap without."], "caution": "Some of these results are doubtful; see the notes after them.", "structure": {"cell": {"a": 4.615, "c": 22.559}, "sites": [["Hg", "3a", 0, 0, 0], ["Cd", "3a", 0, 0, 0.4996], ["Te", "3a", 0, 0, 0.1254], ["Te", "3a", 0, 0, 0.6249]], "relaxed_in": "r²SCAN+rVV10", "starting_structure": "a calculated one from the Materials Project"}, "values": {"electron_mass_mₑ": 0.028, "electron_masses_by_direction_mₑ": {"in the ab plane": 0.027, "along c": 0.032}, "electron_density_of_states_mass_mₑ": 0.023, "effective_density_of_conduction_states_at_300_K_per_cm3": 8.8e+16, "conduction_bottom_at": "Γ", "distance_to_the_next_conduction_band_eV": 1.42, "hole_mass_mₑ": 0.53, "hole_masses_by_direction_mₑ": {"in the ab plane": 0.47, "along c": 0.72}, "hole_density_of_states_mass_mₑ": 1.3, "effective_density_of_valence_states_at_300_K_per_cm3": 3.5e+19, "valence_top_at": "Γ", "distance_to_the_next_valence_band_eV": 0.0}, "ground_state": {"method": "r²SCAN+rVV10", "program": "dft", "energy_above_hull_meV_per_atom": 4, "magnetic_order": "none"}, "notes_on_the_results": {"notes": ["Two bands meet at the valence top.", "Spin–orbit coupling may invert these bands, which would make these masses false.", "The gap of these bands, 0.17 eV, is well under HSE06's with spin–orbit coupling, 0.29, so a light band's mass is probably too light.", "The remaining notes are on the crystal's structure and ground state.", "In r²SCAN+rVV10, a gap as narrow as this crystal's is often half the real one, or less."], "on_the_method": {"known_error": "Spin–orbit coupling takes much of this crystal's gap, so these masses can be far off, which our tests don't cover."}}, "run_times": {"this_property": ["r²SCAN+rVV10 single point with band energies, 4 runs (4 atoms, 196 k-points): from 8 s (bands at 48 k-points) to 71 s (bands at 261 k-points) on 4 vCPUs, summing to 2.3 min.", "r²SCAN+rVV10 single point with band energies, 2 runs (4 atoms, 196 k-points, bands at 320 k-points): 7 to 8 s each on 16 vCPUs (AMD EPYC).", "BoltzTraP2, band interpolation and Boltzmann transport (4 atoms, 4 bands, 661 irreducible k-points): 31 s on 4 vCPUs (AMD EPYC).", "Together these used 15 vCPU-minutes."]}}